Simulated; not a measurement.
{"formula": "AgInS2", "space_group": "Pna2_1", "property": "electric field gradients and quadrupole couplings", "method": {"name": "r²SCAN", "program": "dft", "known_error": "In our tests on 74 crystals, 83 quadrupole couplings of various elements lay typically 10% from the measured ones, and within 25% four times in five, though small ones can be far off."}, "notes": ["The gradients are for atoms at rest. Vzz is the tensor's principal value of largest size. A coupling is the size of eQVzz/h, for the isotope's tabulated quadrupole moment Q (Stone, IAEA, INDC(NDS)-0833, 2021). A site's number counts its element's sites in the structure's order.", "Spin–orbit coupling is left out, which can move the gradients at and beside In. In our tests it moved some heavy elements' by next to nothing, and Bi's in Bi₂Se₃ by over half.", "The remaining notes are on the crystal's structure and ground state.", "r²SCAN puts Cu's and Ag's filled d levels too high, so such a compound's gap is typically 0.6 to 1.1 eV too narrow, and can close."], "caution": "Some of these results are doubtful; see the notes after them.", "values": {"sites": {"Ag": {"Vzz_1e21_V_per_m2": 1.66, "asymmetry": 0.49}, "In": {"Vzz_1e21_V_per_m2": -0.96, "asymmetry": 0.8, "Vzz_axis": "at 72° to its shortest bond (to S)", "isotope": "115In", "quadrupole_coupling_size_MHz": 17.9, "highest_NQR_line_MHz": 2.83}, "S1": {"Vzz_1e21_V_per_m2": -7.36, "asymmetry": 0.81, "isotope": "33S", "quadrupole_coupling_size_MHz": 12.3, "highest_NQR_line_MHz": 6.82}, "S2": {"Vzz_1e21_V_per_m2": -6.93, "asymmetry": 0.77, "isotope": "33S", "quadrupole_coupling_size_MHz": 11.6, "highest_NQR_line_MHz": 6.36}}}, "structure": {"cell": {"a": 7.049, "b": 8.299, "c": 6.743}, "sites": [["Ag", "4a", 0.0883, 0.1239, 0], ["In", "4a", 0.077, 0.6258, -0.0043], ["S", "4a", 0.0718, 0.6217, 0.3641], ["S", "4a", 0.0892, 0.1286, 0.3787]], "relaxed_in": "r²SCAN", "starting_structure": "a measured one from the Crystallography Open Database"}, "ground_state": {"method": "r²SCAN", "program": "dft", "energy_above_hull_meV_per_atom": 0, "magnetic_order": "none"}, "notes_on_the_results": {"notes": ["By Löwdin's projections, In's p orbital along the axis of Vzz holds 0.51 electrons, and the two across it 0.50 each on average. These counts move charge from anions to cations, so they compare only between sites with like neighbours, and to about 0.03 electron. So small an imbalance says little about the gradient.", "Where the asymmetry is near 1, Vzz's sign and axis say little."]}, "run_times": {"this_property": ["r²SCAN single point with electric field gradients (16 atoms, 96 k-points): 34 s on 4 vCPUs (Intel Xeon).", "r²SCAN single point (16 atoms, 96 k-points): 38 s on 4 vCPUs (AMD EPYC).", "Together these used 4.8 vCPU-minutes."]}}